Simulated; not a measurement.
{"formula": "PbN2Br2", "space_group": "C2/m", "property": "spin–orbit splittings at the band edges", "method": {"name": "r²SCAN with spin–orbit coupling", "program": "dft", "known_error": "In our tests on 11 semiconductors with no atom heavier than tellurium, r²SCAN's split-off energies were typically 5% under the measured ones (in Carrier and Wei, arXiv:cond-mat/0403409), while its gaps are usually too narrow, and its spin splittings have had only one test against measurement (Sakano et al., arXiv:1205.3005)."}, "notes": ["The bands, and so the gap, were made self-consistent with spin–orbit coupling, with no atom moved.", "The crystal has an inversion, which with time reversal keeps every level twofold, so no band's spins are split.", "Coordinates of k are in the reciprocal axes of the conventional cell.", "The remaining notes are on the crystal's structure and ground state.", "Without spin–orbit coupling, the gap in r²SCAN+rVV10 of a halide of Tl or Pb is typically about 10% too narrow.", "With spin–orbit coupling a gap in r²SCAN+rVV10 is usually too narrow, so it needn't be nearer the real one than the gap without."], "structure": {"cell": {"a": 7.557, "b": 4.396, "c": 9.453, "beta": 99.32}, "sites": [["Pb", "2a", 0, 0, 0], ["N", "4i", 0.0579, 0, 0.472], ["Br", "4i", 0.3707, 0, 0.1806]], "relaxed_in": "r²SCAN+rVV10", "starting_structure": "a calculated one from the Alexandria database"}, "values": {"r²SCAN_gap_without_the_coupling_eV": 3.2, "r²SCAN_gap_with_the_coupling_eV": 2.64, "valence_top_at": "near k = (0, 0.64, 0.47)", "conduction_bottom_at": "zone-boundary point k = (0, 0, 0.5)", "valence_spin_splitting_meV": 0, "valence_spin_splitting_coefficient_α_eV_Å": 0, "conduction_spin_splitting_meV": 0, "conduction_spin_splitting_coefficient_α_eV_Å": 0}, "ground_state": {"method": "r²SCAN+rVV10", "program": "dft", "energy_above_hull_meV_per_atom": 37, "magnetic_order": "none"}, "notes_on_the_results": {"notes": ["Without the coupling, neither edge is a threefold level that lies clear of the other bands, so no split-off energy is given."]}, "run_times": {"this_property": ["r²SCAN single point, 2 runs (5 atoms): 5 s (72 k-points) and 10 s (300 k-points) on 4 vCPUs (Intel Xeon).", "r²SCAN single point with band energies, 3 runs (5 atoms, 72 k-points): from 10 s (bands at 17 k-points) to 20 s (bands at 130 k-points) on 4 vCPUs (Intel Xeon), summing to 49 s.", "r²SCAN+SOC single point with band energies (5 atoms, 72 k-points, with a search for the band edges over many further k-points): 7 s on 16 vCPUs (Intel Xeon).", "Together these used 6.1 vCPU-minutes."]}}